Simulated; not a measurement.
{"formula": "LuFe6Ge6", "space_group": "P6/mmm", "property": "altermagnetism and spin splitting", "method": {"name": "r²SCAN", "program": "dft", "known_error": "Its classing of a given order agreed with a second analysis for all 137 antiferromagnets in our tests, so it is as sure as the calculated order and structure."}, "notes": ["The remaining notes are on the crystal's structure and ground state.", "r²SCAN can give a metal moments that are too large, or that the real one lacks, and can choose the wrong order."], "structure": {"cell": {"a": 5.096, "c": 8.133}, "sites": [["Lu", "1a", 0, 0, 0], ["Fe", "6i", 0.5, 0, 0.2497], ["Ge", "2c", "1/3", "2/3", 0], ["Ge", "2d", "1/3", "2/3", 0.5], ["Ge", "2e", 0, 0, 0.3444]], "relaxed_in": "r²SCAN", "starting_structure": "a calculated one from the Materials Project"}, "values": {"is_altermagnet": false, "largest_spin_moment_within_a_sphere_μB": 2.54, "best_other_order_less_best_altermagnet_meV_per_magnetic_atom": -290}, "measured": ["Measured: ordered moment 1.45 μB (powder, for Fe, 295 K, neutron diffraction)."], "ground_state": {"method": "r²SCAN", "program": "dft", "energy_above_hull_meV_per_atom": 0, "magnetic_order": "antiferromagnetic"}, "notes_on_the_results": {"notes": ["In the calculated order, spins are parallel out to 2.55 Å, and opposed in all of the Fe–Fe pairs at 4.07 Å and in none at 4.41 Å. The real crystal's pattern can be another.", "It isn't an altermagnet, since an inversion takes one spin's atoms to the other's, which makes the two spins' bands the same at every k-point. Of the orders that were searched, the best altermagnet lies 290 meV per Fe higher. That compares the best order of each sort on the structure and k-points of the search's rougher runs, and so leaves out what each gains by relaxing."]}}